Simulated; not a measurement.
{"material": "amorphous Ti₀.₉Sn₀.₁O₂ on GaN", "family": "amorphous insulators on GaN and silicon carbide", "design": {"channel": "GaN", "host": "Ti", "guest": "Sn", "share": 0.1, "nitrogen": 0}, "what": "one periodic stack of amorphous Ti₀.₉Sn₀.₁O₂ and GaN(0001), with two interfaces", "formula": "Ga120Sn4Ti33H18N120O83", "method": "Quenched from the melt with the learned potential PET-MAD, and partly relaxed in r²SCAN with the channel's inner planes held. The barriers use this stack's line-up, HSE06 edges for the channel, and dielectric-dependent PBE0 edges for the vibrating glass. The channel is two mirrored halves, whose backs are capped with hydrogen and face each other across a gap.", "check_against_measurements": {"summary": "Barriers for holes were compared with 18 photoemission values from three groups, mostly of simple oxides on GaN. A change of insulator within one group's values was 0.63 eV off, against 1.03 eV for predicting no change, but among the metal oxides alone it was hardly better than predicting no change. Barriers for electrons failed the same check (1.6 eV off, no better than no change), and oxynitrides, the interface's own dipole and the other properties are unchecked.", "properties": {"barrier for holes": {"bar": "missed, with an error in a change of 0.63 eV, where 0.5 was allowed and predicting no change gives 1.03", "least_change_taken_as_resolved": "0.65 eV"}}, "failed": {"barrier for electrons": "an error in a change of 1.63 eV, against a bar of 0.50 and 1.60 for predicting no change"}}, "known_limit": "Against 12 measured cases on GaN and SiC, ten of this method's conduction edges were within about 0.8 eV, as often high as low. MgO's was about 3 eV too low, and that of an oxide of Al and Ti 1.5 eV too high. So a change in the barrier for electrons between insulators was no better than predicting none.", "caveats": ["By our own rule, a cell is partly crystallised if its cations' strongest Bragg peak is over half a perfect crystal's. Glassy ones have 0.15 to 0.4 of it, and some lie between.", "The hybrid's gaps of these glasses can miss those of real films by about 2 eV either way. Silica's is 9.9 eV against a measured 8.9 (Afanas'ev and Stesmans, 2000), and MgO's barriers on GaN are 2.3 eV for holes and 0.1 for electrons, against a measured 1.2 and 2.8 (Supardan and colleagues, 2019)."], "against_photoemission": "This very pair wasn't compared. In the check's TiO₂ on GaN, the insulator's conduction edge over the channel's valence edge is 0.53 eV above one group's measured value, and the barrier for holes is 0.34 eV above one group's measured value. This design may miss by another amount.", "quench_ps": 14.1, "partly_crystallised": false, "strongest_bragg_peak_of_the_cations": 0.337, "barriers_ev": {"electrons": 0.63, "holes": 0.907}, "r2scan_gap_at_one_k_point_ev": 2.31, "largest_force_left_ev_angstrom": 0.306, "structure_from_learned_potential": {"lattice_angstrom": [[9.567, 5.524, 0.0], [-9.567, 5.524, 0.0], [0.0, 0.0, 45.672]], "sites_fractional": [["Ga", 0.0009, 0.5034, 0.6129], ["Ga", 0.1696, 0.8374, 0.6139], ["Ga", 0.9983, 0.0007, 0.614], ["Ga", 0.1673, 0.3378, 0.6132], ["Ga", 0.3306, 0.6681, 0.6139], ["Ga", 0.3362, 0.1686, 0.6144], ["Ga", 0.4976, 0.5012, 0.6132], ["Ga", 0.6657, 0.836, 0.6145], ["Ga", 0.4992, 0.9984, 0.6173], ["Ga", 0.6681, 0.3385, 0.615], ["Ga", 0.8365, 0.6698, 0.6137], ["Ga", 0.8336, 0.1703, 0.6131], ["N", 0.166, 0.67, 0.5996], ["N", 0.3369, 0.0013, 0.6002], ["N", 0.1665, 0.1684, 0.6011], ["N", 0.3323, 0.5036, 0.5989], ["N", 0.4989, 0.8345, 0.6007], ["N", 0.5023, 0.337, 0.6001], ["N", 0.6683, 0.67, 0.6012], ["N", 0.8328, 0.0023, 0.5998], ["N", 0.6636, 0.1673, 0.6019], ["N", 0.8343, 0.5028, 0.5993], ["N", 0.0027, 0.8371, 0.5998], ["N", 0.9989, 0.3356, 0.5993], ["Ga", 0.1667, 0.6673, 0.5573], ["Ga", 0.3343, 1.0, 0.5579], ["Ga", 0.1668, 0.1667, 0.5579], ["Ga", 0.3331, 0.5008, 0.557], ["Ga", 0.4997, 0.8339, 0.558], ["Ga", 0.5006, 0.3337, 0.5576], ["Ga", 0.667, 0.6673, 0.5579], ["Ga", 0.8333, 0.0001, 0.5574], ["Ga", 0.6653, 0.1663, 0.5584], ["Ga", 0.8333, 0.5002, 0.5573], ["Ga", 0.0007, 0.8338, 0.5574], ["Ga", 0.9999, 0.3337, 0.5571], ["N", 0.0, 0.5, 0.5435], ["N", 0.1667, 0.8333, 0.5435], ["N", 0.0, 0.0, 0.5435], ["N", 0.1667, 0.3333, 0.5435], ["N", 0.3333, 0.6667, 0.5435], ["N", 0.3333, 0.1667, 0.5435], ["N", 0.5, 0.5, 0.5435], ["N", 0.6667, 0.8333, 0.5435], ["N", 0.5, 0.0, 0.5435], ["N", 0.6667, 0.3333, 0.5435], ["N", 0.8333, 0.6667, 0.5435], ["N", 0.8333, 0.1667, 0.5435], ["Ga", 0.0, 0.5, 0.5006], ["Ga", 0.1667, 0.8333, 0.5006], ["Ga", 0.0, 0.0, 0.5006], ["Ga", 0.1667, 0.3333, 0.5006], ["Ga", 0.3333, 0.6667, 0.5006], ["Ga", 0.3333, 0.1667, 0.5006], ["Ga", 0.5, 0.5, 0.5006], ["Ga", 0.6667, 0.8333, 0.5006], ["Ga", 0.5, 0.0, 0.5006], ["Ga", 0.6667, 0.3333, 0.5006], ["Ga", 0.8333, 0.6667, 0.5006], ["Ga", 0.8333, 0.1667, 0.5006], ["N", 0.1667, 0.6667, 0.4866], ["N", 0.3333, 1.0, 0.4866], ["N", 0.1667, 0.1667, 0.4866], ["N", 0.3333, 0.5, 0.4866], ["N", 0.5, 0.8333, 0.4866], ["N", 0.5, 0.3333, 0.4866], ["N", 0.6667, 0.6667, 0.4866], ["N", 0.8333, 1.0, 0.4866], ["N", 0.6667, 0.1667, 0.4866], ["N", 0.8333, 0.5, 0.4866], ["N", 0.0, 0.8333, 0.4866], ["N", 1.0, 0.3333, 0.4866], ["Ga", 0.1667, 0.6667, 0.4437], ["Ga", 0.3333, 1.0, 0.4437], ["Ga", 0.1667, 0.1667, 0.4437], ["Ga", 0.3333, 0.5, 0.4437], ["Ga", 0.5, 0.8333, 0.4437], ["Ga", 0.5, 0.3333, 0.4437], ["Ga", 0.6667, 0.6667, 0.4437], ["Ga", 0.8333, 1.0, 0.4437], ["Ga", 0.6667, 0.1667, 0.4437], ["Ga", 0.8333, 0.5, 0.4437], ["Ga", 0.0, 0.8333, 0.4437], ["Ga", 1.0, 0.3333, 0.4437], ["N", 0.0, 0.5, 0.4297], ["N", 0.1667, 0.8333, 0.4297], ["N", 0.0, 0.0, 0.4297], ["N", 0.1667, 0.3333, 0.4297], ["N", 0.3333, 0.6667, 0.4297], ["N", 0.3333, 0.1667, 0.4297], ["N", 0.5, 0.5, 0.4297], ["N", 0.6667, 0.8333, 0.4297], ["N", 0.5, 0.0, 0.4297], ["N", 0.6667, 0.3333, 0.4297], ["N", 0.8333, 0.6667, 0.4297], ["N", 0.8333, 0.1667, 0.4297], ["Ga", 0.0, 0.5, 0.3869], ["Ga", 0.1667, 0.8333, 0.3869], ["Ga", 0.0, 0.0, 0.3869], ["Ga", 0.1667, 0.3333, 0.3869], ["Ga", 0.3333, 0.6667, 0.3869], ["Ga", 0.3333, 0.1667, 0.3869], ["Ga", 0.5, 0.5, 0.3869], ["Ga", 0.6667, 0.8333, 0.3869], ["Ga", 0.5, 0.0, 0.3869], ["Ga", 0.6667, 0.3333, 0.3869], ["Ga", 0.8333, 0.6667, 0.3869], ["Ga", 0.8333, 0.1667, 0.3869], ["N", 0.1667, 0.6667, 0.3729], ["N", 0.3333, 1.0, 0.3729], ["N", 0.1667, 0.1667, 0.3729], ["N", 0.3333, 0.5, 0.3729], ["N", 0.5, 0.8333, 0.3729], ["N", 0.5, 0.3333, 0.3729], ["N", 0.6667, 0.6667, 0.3729], ["N", 0.8333, 1.0, 0.3729], ["N", 0.6667, 0.1667, 0.3729], ["N", 0.8333, 0.5, 0.3729], ["N", 0.0, 0.8333, 0.3729], ["N", 1.0, 0.3333, 0.3729], ["H", 0.3333, 1.0, 0.3505], ["H", 0.1667, 0.1667, 0.3505], ["H", 0.3333, 0.5, 0.3505], ["H", 0.5, 0.8333, 0.3505], ["H", 0.6667, 0.6667, 0.3505], ["H", 0.6667, 0.1667, 0.3505], ["H", 0.8333, 0.5, 0.3505], ["H", 0.0, 0.8333, 0.3505], ["H", 1.0, 0.3333, 0.3505], ["Ga", 0.9967, 0.4973, 0.0007], ["Ga", 0.1685, 0.8314, 0.999], ["Ga", 0.9984, 0.9988, 0.0007], ["Ga", 0.1637, 0.3308, 0.0007], ["Ga", 0.3323, 0.6649, 0.9994], ["Ga", 0.3321, 0.1669, 0.0011], ["Ga", 0.497, 0.4972, 0.0017], ["Ga", 0.6647, 0.8314, 0.999], ["Ga", 0.5006, 0.997, 0.9993], ["Ga", 0.6651, 0.3317, 0.0011], ["Ga", 0.833, 0.6654, 0.0004], ["Ga", 0.833, 0.1668, 0.0015], ["N", 0.1654, 0.664, 0.0135], ["N", 0.3346, 0.0, 0.013], ["N", 0.1643, 0.1643, 0.0149], ["N", 0.3295, 0.4982, 0.0144], ["N", 0.4984, 0.8303, 0.0141], ["N", 0.4994, 0.3327, 0.0147], ["N", 0.6651, 0.6658, 0.0137], ["N", 0.8297, 0.9966, 0.0141], ["N", 0.6641, 0.1629, 0.0144], ["N", 0.8315, 0.4998, 0.0149], ["N", 0.0027, 0.8335, 0.0132], ["N", 0.9995, 0.3323, 0.015], ["Ga", 0.1668, 0.6663, 0.0565], ["Ga", 0.3339, 0.9999, 0.0563], ["Ga", 0.1663, 0.1665, 0.0572], ["Ga", 0.3325, 0.5, 0.0569], ["Ga", 0.5, 0.8329, 0.0566], ["Ga", 0.5002, 0.3333, 0.0572], ["Ga", 0.6667, 0.6671, 0.0567], ["Ga", 0.8325, 0.9992, 0.0568], ["Ga", 0.6661, 0.1657, 0.0569], ["Ga", 0.8332, 0.5001, 0.0571], ["Ga", 0.0009, 0.8335, 0.0564], ["Ga", 0.0002, 0.3334, 0.0572], ["N", 0.0, 0.5, 0.0709], ["N", 0.1667, 0.8333, 0.0709], ["N", 0.0, 0.0, 0.0709], ["N", 0.1667, 0.3333, 0.0709], ["N", 0.3333, 0.6667, 0.0709], ["N", 0.3333, 0.1667, 0.0709], ["N", 0.5, 0.5, 0.0709], ["N", 0.6667, 0.8333, 0.0709], ["N", 0.5, 0.0, 0.0709], ["N", 0.6667, 0.3333, 0.0709], ["N", 0.8333, 0.6667, 0.0709], ["N", 0.8333, 0.1667, 0.0709], ["Ga", 0.0, 0.5, 0.1137], ["Ga", 0.1667, 0.8333, 0.1137], ["Ga", 0.0, 0.0, 0.1137], ["Ga", 0.1667, 0.3333, 0.1137], ["Ga", 0.3333, 0.6667, 0.1137], ["Ga", 0.3333, 0.1667, 0.1137], ["Ga", 0.5, 0.5, 0.1137], ["Ga", 0.6667, 0.8333, 0.1137], ["Ga", 0.5, 0.0, 0.1137], ["Ga", 0.6667, 0.3333, 0.1137], ["Ga", 0.8333, 0.6667, 0.1137], ["Ga", 0.8333, 0.1667, 0.1137], ["N", 0.1667, 0.6667, 0.1277], ["N", 0.3333, 1.0, 0.1277], ["N", 0.1667, 0.1667, 0.1277], ["N", 0.3333, 0.5, 0.1277], ["N", 0.5, 0.8333, 0.1277], ["N", 0.5, 0.3333, 0.1277], ["N", 0.6667, 0.6667, 0.1277], ["N", 0.8333, 1.0, 0.1277], ["N", 0.6667, 0.1667, 0.1277], ["N", 0.8333, 0.5, 0.1277], ["N", 0.0, 0.8333, 0.1277], ["N", 1.0, 0.3333, 0.1277], ["Ga", 0.1667, 0.6667, 0.1706], ["Ga", 0.3333, 1.0, 0.1706], ["Ga", 0.1667, 0.1667, 0.1706], ["Ga", 0.3333, 0.5, 0.1706], ["Ga", 0.5, 0.8333, 0.1706], ["Ga", 0.5, 0.3333, 0.1706], ["Ga", 0.6667, 0.6667, 0.1706], ["Ga", 0.8333, 1.0, 0.1706], ["Ga", 0.6667, 0.1667, 0.1706], ["Ga", 0.8333, 0.5, 0.1706], ["Ga", 0.0, 0.8333, 0.1706], ["Ga", 1.0, 0.3333, 0.1706], ["N", 0.0, 0.5, 0.1846], ["N", 0.1667, 0.8333, 0.1846], ["N", 0.0, 0.0, 0.1846], ["N", 0.1667, 0.3333, 0.1846], ["N", 0.3333, 0.6667, 0.1846], ["N", 0.3333, 0.1667, 0.1846], ["N", 0.5, 0.5, 0.1846], ["N", 0.6667, 0.8333, 0.1846], ["N", 0.5, 0.0, 0.1846], ["N", 0.6667, 0.3333, 0.1846], ["N", 0.8333, 0.6667, 0.1846], ["N", 0.8333, 0.1667, 0.1846], ["Ga", 0.0, 0.5, 0.2275], ["Ga", 0.1667, 0.8333, 0.2275], ["Ga", 0.0, 0.0, 0.2275], ["Ga", 0.1667, 0.3333, 0.2275], ["Ga", 0.3333, 0.6667, 0.2275], ["Ga", 0.3333, 0.1667, 0.2275], ["Ga", 0.5, 0.5, 0.2275], ["Ga", 0.6667, 0.8333, 0.2275], ["Ga", 0.5, 0.0, 0.2275], ["Ga", 0.6667, 0.3333, 0.2275], ["Ga", 0.8333, 0.6667, 0.2275], ["Ga", 0.8333, 0.1667, 0.2275], ["N", 0.1667, 0.6667, 0.2415], ["N", 0.3333, 1.0, 0.2415], ["N", 0.1667, 0.1667, 0.2415], ["N", 0.3333, 0.5, 0.2415], ["N", 0.5, 0.8333, 0.2415], ["N", 0.5, 0.3333, 0.2415], ["N", 0.6667, 0.6667, 0.2415], ["N", 0.8333, 1.0, 0.2415], ["N", 0.6667, 0.1667, 0.2415], ["N", 0.8333, 0.5, 0.2415], ["N", 0.0, 0.8333, 0.2415], ["N", 1.0, 0.3333, 0.2415], ["H", 0.3333, 1.0, 0.2638], ["H", 0.1667, 0.1667, 0.2638], ["H", 0.3333, 0.5, 0.2638], ["H", 0.5, 0.8333, 0.2638], ["H", 0.6667, 0.6667, 0.2638], ["H", 0.6667, 0.1667, 0.2638], ["H", 0.8333, 0.5, 0.2638], ["H", 0.0, 0.8333, 0.2638], ["H", 1.0, 0.3333, 0.2638], ["O", 0.1763, 0.8453, 0.655], ["Ti", 0.3434, 0.5027, 0.6773], ["O", 0.9303, 0.3572, 0.9048], ["O", 0.1393, 0.0694, 0.8553], ["O", 0.1649, 0.3761, 0.8093], ["O", 0.1446, 0.6166, 0.7408], ["O", 0.9772, 0.7215, 0.9022], ["O", 0.7107, 0.3807, 0.6541], ["O", 0.8995, 0.4, 0.7019], ["O", 0.857, 0.178, 0.6539], ["O", 0.2696, 0.9443, 0.8155], ["O", 0.2179, 0.8906, 0.7564], ["O", 0.4177, 0.1442, 0.8592], ["Ti", 0.8129, 0.6465, 0.9232], ["O", 0.6087, 0.906, 0.7988], ["Ti", 0.3198, 0.8263, 0.9333], ["O", 0.2275, 0.5773, 0.8497], ["O", 0.563, 0.0974, 0.8138], ["Ti", 0.5331, 0.4362, 0.7905], ["O", 0.4544, 0.5349, 0.803], ["O", 0.3283, 0.1998, 0.9617], ["Ti", 0.317, 0.3188, 0.9387], ["O", 0.7092, 0.4552, 0.8049], ["O", 0.6693, 0.3149, 0.9616], ["Ti", 0.8351, 0.5119, 0.6773], ["Ti", 0.8104, 0.184, 0.8845], ["Ti", 0.5973, 0.3374, 0.7261], ["O", 0.5064, 0.3899, 0.7531], ["O", 0.8682, 0.6758, 0.6538], ["O", 0.8362, 0.6788, 0.9608], ["O", 0.4706, 0.6278, 0.8608], ["Ti", 0.1026, 0.8823, 0.7857], ["Ti", 0.315, 0.4921, 0.8308], ["O", 0.4932, 0.8434, 0.7378], ["Sn", 0.5025, 0.4823, 0.8827], ["O", 0.2039, 0.8254, 0.9594], ["O", 0.3368, 0.7695, 0.7869], ["Ti", 0.5185, 0.8499, 0.6886], ["O", 0.1649, 0.0115, 0.6969], ["Ti", 0.6322, 0.8526, 0.7612], ["O", 0.3219, 0.8333, 0.701], ["Ti", 0.8187, 0.7142, 0.7378], ["O", 0.6968, 0.9799, 0.7016], ["Ti", 0.3587, 0.6986, 0.8744], ["O", 0.8927, 0.6204, 0.7537], ["O", 0.8046, 0.9933, 0.7543], ["Ti", 0.9018, 0.5613, 0.8178], ["Ti", 0.4224, 0.9042, 0.8141], ["O", 0.9829, 0.0179, 0.9607], ["Ti", 0.2757, 0.103, 0.8293], ["O", 0.131, 0.0544, 0.7975], ["Ti", 0.8201, 0.3414, 0.9414], ["O", 0.4738, 0.6747, 0.6952], ["O", 0.6498, 0.8249, 0.9576], ["Ti", 0.1612, 0.1777, 0.7081], ["O", 0.1468, 0.2019, 0.9129], ["O", 0.1186, 0.1654, 0.7462], ["O", 0.4989, 0.8151, 0.9123], ["O", 0.9726, 0.3137, 0.7606], ["Sn", 0.6086, 0.2819, 0.8347], ["O", 0.3546, 0.6759, 0.9583], ["O", 0.9145, 0.1232, 0.8033], ["O", 0.3118, 0.6718, 0.6542], ["Ti", 0.9793, 0.0576, 0.7709], ["Ti", 0.9938, 0.5683, 0.8941], ["O", 0.2115, 0.6847, 0.9034], ["Ti", 0.1742, 0.6703, 0.6808], ["O", 0.0204, 0.6871, 0.6952], ["O", 0.9867, 0.2261, 0.8656], ["O", 0.8756, 0.8301, 0.7045], ["O", 0.3046, 0.3486, 0.7012], ["O", 0.5053, 0.9653, 0.959], ["Ti", 0.735, 0.0793, 0.8192], ["O", 0.3755, 0.9926, 0.9114], ["O", 0.9599, 0.9642, 0.6541], ["Ti", 0.0141, 0.3509, 0.6779], ["O", 0.8078, 0.4817, 0.9157], ["Ti", 0.4953, 0.161, 0.897], ["O", 0.7238, 0.3289, 0.7476], ["O", 0.4873, 0.9797, 0.6585], ["O", 0.8156, 0.2782, 0.8211], ["O", 0.0075, 0.5081, 0.6539], ["Ti", 0.8268, 0.0162, 0.6743], ["Sn", 0.3512, 0.0284, 0.6799], ["O", 0.3064, 0.3571, 0.8579], ["O", 0.4621, 0.5019, 0.652], ["O", 0.4654, 0.493, 0.9613], ["Ti", 0.2917, 0.78, 0.7477], ["O", 0.8443, 0.1783, 0.9605], ["Ti", 0.0032, 0.839, 0.6782], ["O", 0.9834, 0.7424, 0.8115], ["O", 0.9543, 0.8776, 0.7628], ["O", 0.3539, 0.1684, 0.6532], ["O", 0.3695, 0.506, 0.9124], ["O", 0.726, 0.0369, 0.8559], ["Ti", 0.6387, 0.9679, 0.9331], ["O", 0.8318, 0.0571, 0.9126], ["O", 0.4471, 0.302, 0.909], ["O", 0.722, 0.5178, 0.7075], ["Ti", 0.9867, 0.151, 0.9402], ["O", 0.9666, 0.4684, 0.9614], ["O", 0.6682, 0.8745, 0.6542], ["Ti", 0.9866, 0.3279, 0.7993], ["O", 0.4167, 0.8494, 0.8512], ["O", 0.643, 0.6332, 0.9116], ["Sn", 0.9366, 0.4658, 0.7456], ["O", 0.1641, 0.3697, 0.6527], ["O", 0.1547, 0.3117, 0.9599], ["Ti", 0.488, 0.6474, 0.9385], ["O", 0.994, 0.5082, 0.7935], ["O", 0.6597, 0.1388, 0.9171], ["O", 0.4309, 0.2653, 0.8098], ["O", 0.6713, 0.2385, 0.8726], ["O", 0.6677, 0.7035, 0.7563], ["O", 0.6186, 0.4504, 0.8556], ["O", 0.0028, 0.1804, 0.6951], ["Ti", 0.1345, 0.2136, 0.8728], ["O", 0.4796, 0.1698, 0.7093], ["O", 0.1677, 0.5063, 0.6953], ["O", 0.9472, 0.5445, 0.8564]]}, "structure_after_r2scan": {"lattice_angstrom": [[9.567, 5.524, 0.0], [-9.567, 5.524, 0.0], [0.0, 0.0, 45.672]], "sites_fractional": [["Ga", 0.0008, 0.4998, 0.6128], ["Ga", 0.17, 0.8343, 0.6144], ["Ga", 0.9968, 0.9959, 0.6153], ["Ga", 0.1682, 0.3352, 0.6133], ["Ga", 0.3321, 0.6659, 0.6137], ["Ga", 0.3364, 0.1654, 0.6153], ["Ga", 0.4975, 0.4979, 0.6138], ["Ga", 0.6658, 0.8331, 0.6128], ["Ga", 0.4984, 0.9961, 0.616], ["Ga", 0.6691, 0.3343, 0.6137], ["Ga", 0.8362, 0.6656, 0.6144], ["Ga", 0.8333, 0.1674, 0.6126], ["N", 0.1667, 0.6674, 0.5999], ["N", 0.3354, 0.9986, 0.6002], ["N", 0.1657, 0.1644, 0.6018], ["N", 0.3332, 0.5011, 0.5991], ["N", 0.499, 0.8322, 0.5999], ["N", 0.5018, 0.3337, 0.6004], ["N", 0.6684, 0.666, 0.6013], ["N", 0.8342, 0.0001, 0.5998], ["N", 0.664, 0.1635, 0.6009], ["N", 0.8355, 0.5013, 0.5991], ["N", 0.0023, 0.8336, 0.6007], ["N", 0.9999, 0.3329, 0.5994], ["Ga", 0.1669, 0.6672, 0.5574], ["Ga", 0.3339, 0.9998, 0.5578], ["Ga", 0.1665, 0.166, 0.5583], ["Ga", 0.3334, 0.5005, 0.5571], ["Ga", 0.4995, 0.8336, 0.5575], ["Ga", 0.5001, 0.3332, 0.5578], ["Ga", 0.667, 0.6663, 0.5579], ["Ga", 0.834, 0.0002, 0.5573], ["Ga", 0.6655, 0.1657, 0.5578], ["Ga", 0.8337, 0.5004, 0.5571], ["Ga", 0.0006, 0.8335, 0.5578], ["Ga", 0.0002, 0.3335, 0.557], ["N", 0.0, 0.5, 0.5435], ["N", 0.1667, 0.8333, 0.5435], ["N", 0.0, 0.0, 0.5435], ["N", 0.1667, 0.3333, 0.5435], ["N", 0.3333, 0.6667, 0.5435], ["N", 0.3333, 0.1667, 0.5435], ["N", 0.5, 0.5, 0.5435], ["N", 0.6667, 0.8333, 0.5435], ["N", 0.5, 0.0, 0.5435], ["N", 0.6667, 0.3333, 0.5435], ["N", 0.8333, 0.6667, 0.5435], ["N", 0.8333, 0.1667, 0.5435], ["Ga", 0.0, 0.5, 0.5006], ["Ga", 0.1667, 0.8333, 0.5006], ["Ga", 0.0, 0.0, 0.5006], ["Ga", 0.1667, 0.3333, 0.5006], ["Ga", 0.3333, 0.6667, 0.5006], ["Ga", 0.3333, 0.1667, 0.5006], ["Ga", 0.5, 0.5, 0.5006], ["Ga", 0.6667, 0.8333, 0.5006], ["Ga", 0.5, 0.0, 0.5006], ["Ga", 0.6667, 0.3333, 0.5006], ["Ga", 0.8333, 0.6667, 0.5006], ["Ga", 0.8333, 0.1667, 0.5006], ["N", 0.1667, 0.6667, 0.4866], ["N", 0.3333, 1.0, 0.4866], ["N", 0.1667, 0.1667, 0.4866], ["N", 0.3333, 0.5, 0.4866], ["N", 0.5, 0.8333, 0.4866], ["N", 0.5, 0.3333, 0.4866], ["N", 0.6667, 0.6667, 0.4866], ["N", 0.8333, 1.0, 0.4866], ["N", 0.6667, 0.1667, 0.4866], ["N", 0.8333, 0.5, 0.4866], ["N", 0.0, 0.8333, 0.4866], ["N", 1.0, 0.3333, 0.4866], ["Ga", 0.1667, 0.6667, 0.4437], ["Ga", 0.3333, 1.0, 0.4437], ["Ga", 0.1667, 0.1667, 0.4437], ["Ga", 0.3333, 0.5, 0.4437], ["Ga", 0.5, 0.8333, 0.4437], ["Ga", 0.5, 0.3333, 0.4437], ["Ga", 0.6667, 0.6667, 0.4437], ["Ga", 0.8333, 1.0, 0.4437], ["Ga", 0.6667, 0.1667, 0.4437], ["Ga", 0.8333, 0.5, 0.4437], ["Ga", 0.0, 0.8333, 0.4437], ["Ga", 1.0, 0.3333, 0.4437], ["N", 0.0, 0.5, 0.4297], ["N", 0.1667, 0.8333, 0.4297], ["N", 0.0, 0.0, 0.4297], ["N", 0.1667, 0.3333, 0.4297], ["N", 0.3333, 0.6667, 0.4297], ["N", 0.3333, 0.1667, 0.4297], ["N", 0.5, 0.5, 0.4297], ["N", 0.6667, 0.8333, 0.4297], ["N", 0.5, 0.0, 0.4297], ["N", 0.6667, 0.3333, 0.4297], ["N", 0.8333, 0.6667, 0.4297], ["N", 0.8333, 0.1667, 0.4297], ["Ga", 0.0, 0.5, 0.3869], ["Ga", 0.1667, 0.8333, 0.3869], ["Ga", 0.0, 0.0, 0.3869], ["Ga", 0.1667, 0.3333, 0.3869], ["Ga", 0.3333, 0.6667, 0.3869], ["Ga", 0.3333, 0.1667, 0.3869], ["Ga", 0.5, 0.5, 0.3869], ["Ga", 0.6667, 0.8333, 0.3869], ["Ga", 0.5, 0.0, 0.3869], ["Ga", 0.6667, 0.3333, 0.3869], ["Ga", 0.8333, 0.6667, 0.3869], ["Ga", 0.8333, 0.1667, 0.3869], ["N", 0.1667, 0.6667, 0.3729], ["N", 0.3333, 1.0, 0.3729], ["N", 0.1667, 0.1667, 0.3729], ["N", 0.3333, 0.5, 0.3729], ["N", 0.5, 0.8333, 0.3729], ["N", 0.5, 0.3333, 0.3729], ["N", 0.6667, 0.6667, 0.3729], ["N", 0.8333, 1.0, 0.3729], ["N", 0.6667, 0.1667, 0.3729], ["N", 0.8333, 0.5, 0.3729], ["N", 0.0, 0.8333, 0.3729], ["N", 1.0, 0.3333, 0.3729], ["H", 0.3333, 1.0, 0.3505], ["H", 0.1667, 0.1667, 0.3505], ["H", 0.3333, 0.5, 0.3505], ["H", 0.5, 0.8333, 0.3505], ["H", 0.6667, 0.6667, 0.3505], ["H", 0.6667, 0.1667, 0.3505], ["H", 0.8333, 0.5, 0.3505], ["H", 0.0, 0.8333, 0.3505], ["H", 1.0, 0.3333, 0.3505], ["Ga", 0.9976, 0.4992, 0.001], ["Ga", 0.1696, 0.8334, 0.9988], ["Ga", 0.9994, 0.001, 0.0006], ["Ga", 0.1645, 0.3328, 0.0009], ["Ga", 0.3332, 0.6669, 0.9995], ["Ga", 0.3328, 0.1688, 0.001], ["Ga", 0.4978, 0.4993, 0.0017], ["Ga", 0.6657, 0.8337, 0.9991], ["Ga", 0.5015, 0.9987, 0.9991], ["Ga", 0.6661, 0.3333, 0.0011], ["Ga", 0.8339, 0.6669, 0.0004], ["Ga", 0.834, 0.1687, 0.0015], ["N", 0.1667, 0.6663, 0.0135], ["N", 0.3357, 0.002, 0.0129], ["N", 0.1653, 0.1661, 0.0149], ["N", 0.3306, 0.5002, 0.0144], ["N", 0.4995, 0.8323, 0.0142], ["N", 0.5002, 0.3346, 0.0146], ["N", 0.6662, 0.6678, 0.0136], ["N", 0.831, 0.9987, 0.014], ["N", 0.6651, 0.1643, 0.0144], ["N", 0.8321, 0.5013, 0.015], ["N", 0.0038, 0.8355, 0.0131], ["N", 0.0002, 0.334, 0.0151], ["Ga", 0.167, 0.6666, 0.0565], ["Ga", 0.334, 0.0002, 0.0563], ["Ga", 0.1664, 0.1667, 0.0571], ["Ga", 0.3325, 0.5003, 0.057], ["Ga", 0.5001, 0.8333, 0.0566], ["Ga", 0.5003, 0.3336, 0.0572], ["Ga", 0.6668, 0.6673, 0.0566], ["Ga", 0.8326, 0.9995, 0.0568], ["Ga", 0.666, 0.1658, 0.0569], ["Ga", 0.8332, 0.5002, 0.0571], ["Ga", 0.0011, 0.8338, 0.0564], ["Ga", 0.0003, 0.3336, 0.0573], ["N", 0.0, 0.5, 0.0709], ["N", 0.1667, 0.8333, 0.0709], ["N", 0.0, 0.0, 0.0709], ["N", 0.1667, 0.3333, 0.0709], ["N", 0.3333, 0.6667, 0.0709], ["N", 0.3333, 0.1667, 0.0709], ["N", 0.5, 0.5, 0.0709], ["N", 0.6667, 0.8333, 0.0709], ["N", 0.5, 0.0, 0.0709], ["N", 0.6667, 0.3333, 0.0709], ["N", 0.8333, 0.6667, 0.0709], ["N", 0.8333, 0.1667, 0.0709], ["Ga", 0.0, 0.5, 0.1137], ["Ga", 0.1667, 0.8333, 0.1137], ["Ga", 0.0, 0.0, 0.1137], ["Ga", 0.1667, 0.3333, 0.1137], ["Ga", 0.3333, 0.6667, 0.1137], ["Ga", 0.3333, 0.1667, 0.1137], ["Ga", 0.5, 0.5, 0.1137], ["Ga", 0.6667, 0.8333, 0.1137], ["Ga", 0.5, 0.0, 0.1137], ["Ga", 0.6667, 0.3333, 0.1137], ["Ga", 0.8333, 0.6667, 0.1137], ["Ga", 0.8333, 0.1667, 0.1137], ["N", 0.1667, 0.6667, 0.1277], ["N", 0.3333, 1.0, 0.1277], ["N", 0.1667, 0.1667, 0.1277], ["N", 0.3333, 0.5, 0.1277], ["N", 0.5, 0.8333, 0.1277], ["N", 0.5, 0.3333, 0.1277], ["N", 0.6667, 0.6667, 0.1277], ["N", 0.8333, 1.0, 0.1277], ["N", 0.6667, 0.1667, 0.1277], ["N", 0.8333, 0.5, 0.1277], ["N", 0.0, 0.8333, 0.1277], ["N", 1.0, 0.3333, 0.1277], ["Ga", 0.1667, 0.6667, 0.1706], ["Ga", 0.3333, 1.0, 0.1706], ["Ga", 0.1667, 0.1667, 0.1706], ["Ga", 0.3333, 0.5, 0.1706], ["Ga", 0.5, 0.8333, 0.1706], ["Ga", 0.5, 0.3333, 0.1706], ["Ga", 0.6667, 0.6667, 0.1706], ["Ga", 0.8333, 1.0, 0.1706], ["Ga", 0.6667, 0.1667, 0.1706], ["Ga", 0.8333, 0.5, 0.1706], ["Ga", 0.0, 0.8333, 0.1706], ["Ga", 1.0, 0.3333, 0.1706], ["N", 0.0, 0.5, 0.1846], ["N", 0.1667, 0.8333, 0.1846], ["N", 0.0, 0.0, 0.1846], ["N", 0.1667, 0.3333, 0.1846], ["N", 0.3333, 0.6667, 0.1846], ["N", 0.3333, 0.1667, 0.1846], ["N", 0.5, 0.5, 0.1846], ["N", 0.6667, 0.8333, 0.1846], ["N", 0.5, 0.0, 0.1846], ["N", 0.6667, 0.3333, 0.1846], ["N", 0.8333, 0.6667, 0.1846], ["N", 0.8333, 0.1667, 0.1846], ["Ga", 0.0, 0.5, 0.2275], ["Ga", 0.1667, 0.8333, 0.2275], ["Ga", 0.0, 0.0, 0.2275], ["Ga", 0.1667, 0.3333, 0.2275], ["Ga", 0.3333, 0.6667, 0.2275], ["Ga", 0.3333, 0.1667, 0.2275], ["Ga", 0.5, 0.5, 0.2275], ["Ga", 0.6667, 0.8333, 0.2275], ["Ga", 0.5, 0.0, 0.2275], ["Ga", 0.6667, 0.3333, 0.2275], ["Ga", 0.8333, 0.6667, 0.2275], ["Ga", 0.8333, 0.1667, 0.2275], ["N", 0.1667, 0.6667, 0.2415], ["N", 0.3333, 1.0, 0.2415], ["N", 0.1667, 0.1667, 0.2415], ["N", 0.3333, 0.5, 0.2415], ["N", 0.5, 0.8333, 0.2415], ["N", 0.5, 0.3333, 0.2415], ["N", 0.6667, 0.6667, 0.2415], ["N", 0.8333, 1.0, 0.2415], ["N", 0.6667, 0.1667, 0.2415], ["N", 0.8333, 0.5, 0.2415], ["N", 0.0, 0.8333, 0.2415], ["N", 1.0, 0.3333, 0.2415], ["H", 0.3333, 1.0, 0.2638], ["H", 0.1667, 0.1667, 0.2638], ["H", 0.3333, 0.5, 0.2638], ["H", 0.5, 0.8333, 0.2638], ["H", 0.6667, 0.6667, 0.2638], ["H", 0.6667, 0.1667, 0.2638], ["H", 0.8333, 0.5, 0.2638], ["H", 0.0, 0.8333, 0.2638], ["H", 1.0, 0.3333, 0.2638], ["O", 0.1769, 0.8363, 0.6558], ["Ti", 0.3447, 0.4916, 0.6787], ["O", 0.9362, 0.3632, 0.9064], ["O", 0.1431, 0.0905, 0.8546], ["O", 0.1821, 0.3749, 0.8095], ["O", 0.1497, 0.6144, 0.7432], ["O", 0.9826, 0.7244, 0.903], ["O", 0.7186, 0.3615, 0.6522], ["O", 0.9051, 0.3904, 0.702], ["O", 0.8548, 0.1723, 0.6535], ["O", 0.3004, 0.9857, 0.8186], ["O", 0.2363, 0.9006, 0.7538], ["O", 0.4262, 0.1672, 0.8609], ["Ti", 0.8165, 0.6499, 0.9232], ["O", 0.5969, 0.8983, 0.8049], ["Ti", 0.3272, 0.8367, 0.9336], ["O", 0.2424, 0.5916, 0.8464], ["O", 0.5774, 0.1137, 0.8158], ["Ti", 0.5613, 0.466, 0.7865], ["O", 0.4759, 0.5795, 0.8001], ["O", 0.3287, 0.2029, 0.9616], ["Ti", 0.3209, 0.3253, 0.9393], ["O", 0.724, 0.4627, 0.8057], ["O", 0.6702, 0.3174, 0.9617], ["Ti", 0.8301, 0.491, 0.6768], ["Ti", 0.8152, 0.1935, 0.8844], ["Ti", 0.5963, 0.3084, 0.728], ["O", 0.504, 0.3642, 0.7549], ["O", 0.8634, 0.6619, 0.6548], ["O", 0.8386, 0.6803, 0.9608], ["O", 0.4789, 0.6384, 0.8608], ["Ti", 0.1569, 0.8872, 0.7891], ["Ti", 0.3321, 0.5085, 0.8291], ["O", 0.4765, 0.7733, 0.7519], ["Sn", 0.5092, 0.4932, 0.8834], ["O", 0.2077, 0.8309, 0.9593], ["O", 0.3084, 0.7906, 0.792], ["Ti", 0.5208, 0.8341, 0.6816], ["O", 0.1598, 0.9982, 0.6967], ["Ti", 0.5998, 0.7739, 0.7758], ["O", 0.3336, 0.8232, 0.7024], ["Ti", 0.8407, 0.7343, 0.7466], ["O", 0.6845, 0.963, 0.7005], ["Ti", 0.3617, 0.7044, 0.8746], ["O", 0.8887, 0.607, 0.7494], ["O", 0.7854, 0.899, 0.7631], ["Ti", 0.9201, 0.5574, 0.8184], ["Ti", 0.4345, 0.9189, 0.8174], ["O", 0.9868, 0.0242, 0.9606], ["Ti", 0.2837, 0.138, 0.8285], ["O", 0.1496, 0.0614, 0.7974], ["Ti", 0.8231, 0.3464, 0.9419], ["O", 0.4728, 0.6653, 0.696], ["O", 0.6524, 0.8304, 0.9578], ["Ti", 0.1513, 0.1602, 0.7082], ["O", 0.1521, 0.212, 0.9132], ["O", 0.0877, 0.1284, 0.7454], ["O", 0.5039, 0.8219, 0.9125], ["O", 0.991, 0.3136, 0.759], ["Sn", 0.6094, 0.2994, 0.8358], ["O", 0.3569, 0.6817, 0.9585], ["O", 0.9147, 0.1141, 0.8015], ["O", 0.3257, 0.6732, 0.6542], ["Ti", 0.9793, 0.0268, 0.7747], ["Ti", 0.0002, 0.5711, 0.8954], ["O", 0.2174, 0.6878, 0.9033], ["Ti", 0.1813, 0.6674, 0.6813], ["O", 0.0244, 0.6733, 0.6949], ["O", 0.9949, 0.2432, 0.866], ["O", 0.8783, 0.8078, 0.7086], ["O", 0.294, 0.333, 0.7029], ["O", 0.5073, 0.9705, 0.9587], ["Ti", 0.7426, 0.0869, 0.8197], ["O", 0.3805, 0.0014, 0.9114], ["O", 0.9492, 0.9503, 0.6555], ["Ti", 0.0181, 0.3474, 0.6771], ["O", 0.8093, 0.4846, 0.916], ["Ti", 0.5006, 0.1713, 0.8974], ["O", 0.7313, 0.3111, 0.7494], ["O", 0.483, 0.9714, 0.6568], ["O", 0.8387, 0.2809, 0.8206], ["O", 0.0116, 0.4982, 0.6536], ["Ti", 0.8253, 0.0145, 0.6742], ["Sn", 0.349, 0.0166, 0.68], ["O", 0.3179, 0.3715, 0.8578], ["O", 0.4616, 0.4912, 0.6528], ["O", 0.4652, 0.4981, 0.9615], ["Ti", 0.2992, 0.7736, 0.7491], ["O", 0.8463, 0.1826, 0.9607], ["Ti", 0.9954, 0.8209, 0.6798], ["O", 0.0237, 0.7379, 0.8122], ["O", 0.9858, 0.8609, 0.7698], ["O", 0.3508, 0.1589, 0.6542], ["O", 0.3727, 0.5158, 0.9122], ["O", 0.737, 0.0461, 0.8567], ["Ti", 0.6455, 0.9754, 0.9328], ["O", 0.835, 0.0636, 0.9129], ["O", 0.4534, 0.3141, 0.9101], ["O", 0.6986, 0.4608, 0.7041], ["Ti", 0.9918, 0.1579, 0.9402], ["O", 0.9693, 0.4747, 0.9617], ["O", 0.6649, 0.8652, 0.6526], ["Ti", 0.0024, 0.3222, 0.7977], ["O", 0.4188, 0.8648, 0.855], ["O", 0.6471, 0.6416, 0.9125], ["Sn", 0.9397, 0.4558, 0.7455], ["O", 0.1686, 0.364, 0.653], ["O", 0.1563, 0.3177, 0.9603], ["Ti", 0.49, 0.6548, 0.9387], ["O", 0.0018, 0.4992, 0.7925], ["O", 0.6635, 0.1448, 0.9166], ["O", 0.444, 0.302, 0.8122], ["O", 0.6804, 0.2507, 0.8722], ["O", 0.6652, 0.638, 0.7653], ["O", 0.635, 0.471, 0.8577], ["O", 0.9973, 0.1683, 0.6941], ["Ti", 0.1443, 0.2338, 0.8733], ["O", 0.4763, 0.1419, 0.711], ["O", 0.1726, 0.5035, 0.6954], ["O", 0.958, 0.5407, 0.8577]]}, "definitions": "The barrier for holes is the channel's valence edge less the insulator's, and that for electrons is the insulator's conduction edge less the channel's. By our own rule, the glass's valence edge passes over one filled level for every 20 anions, which in oxides usually puts it 0.2 to 0.7 eV under the highest, and with nitrogen can put it further. Its conduction edge passes over up to as many empty levels that are spread over fewer than ten atoms.", "run_times": ["r²SCAN and HSE06 on the channel's crystal (4 atoms): 11 s on 16 vCPUs (Intel Xeon).", "melt, quench and vibrations of the glass with PET-MAD, 6 runs (105 atoms): 926 to 996 s each on 4 vCPUs (Intel Xeon).", "r²SCAN relaxation of the glass in the DFT code, 6 runs (105 atoms): 192 to 433 s each on 16 vCPUs (AMD EPYC).", "levels of the glass in the DFT code, once with HSE06 and twice with dielectric-dependent PBE0, 6 runs (105 atoms): 382 to 717 s each on 16 vCPUs (AMD EPYC, Intel Xeon).", "melt and quench of the insulator on the channel with PET-MAD, 10 runs (288 atoms): 1,511 to 2,549 s each on 16 vCPUs (AMD EPYC).", "r²SCAN relaxation of the stack in the DFT code, 10 runs (378 atoms): 548 to 1,184 s each on 16 vCPUs (Intel Xeon)."]}